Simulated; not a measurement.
{"material": "amorphous Zr₇₅Al₁₅Ta₁₀ oxide", "nominal_atomic_percent": {"Al": 5.04, "O": 66.39, "Ta": 3.36, "Zr": 25.21}, "how_its_cells_were_made": "The learned potential PET-MAD-S 1.6 cooled 6 melts of about 99 atoms (starting temperature 3500 to 4200 K) at 76 to 93 K/ps, with its pressure corrected to DFT's, to 45% of their starting temperature, and then to 300 K in a few ps. VASP, in r²SCAN+rVV10 without spin, then relaxed each glass's atoms and volume at 0 K. Springs kept the hot anions from pairing. So fast a quench leaves more disorder than a real glass has, and the composition may really crystallise or unmix.", "cells": 6, "density": {"method": "The volume that VASP's r²SCAN+rVV10 gave after the learned potential's quench.", "known_error": "It was 4% from the measured density (root mean square) in 45 oxide glasses and dense films.", "g_per_cm3": 5.53}, "thermal_conductivity": {"method": "Calculated by the harmonic theory of Allen and Feldman, in r²SCAN+rVV10 without spin, by our plane-wave PAW DFT code. That relaxed each cell's atoms again at its volume, to 0.003 eV/Å, and found its force constants by perturbation theory, at 500 eV and Γ. They were interpolated to 4×4×4 wavevectors, with the long-ranged forces of the Born charges. A mode's diffusivity sums its couplings to the others by the heat flux, and we gave that sum's delta function a Gaussian's standard deviation of 1.2 meV, which is four spacings of the lower half of the modes. The modes have Bose–Einstein statistics, and the structure is frozen at every temperature. Anharmonicity, the long free paths of sound waves, any electrons' heat and a film's interfaces are left out.", "known_error": "It usually reads low, and it failed its check on films. For about 55 bulk oxide glasses at room temperature, it gave a median 0.8 of the measured value, and 0.65 to 1.1 for eight in ten. About a quarter of those were measured as diffusivities, which we multiplied by our own heat capacities. For 19 oxide and nitride films the median was 0.8 too, but that range was 0.5 to 1.6, and it predicted the changes between one laboratory's films no better than assuming none. In–Zn and In–Ga–Zn oxides read 0.45 to 0.75, and no oxide of Hf or Zr could be checked. Other temperatures are nearly unchecked, and the cold values can be much lower still, as Si₃N₄'s was at 100 K.", "numerical_tests": "In tests on three to fourteen oxide cells each, other k-points, a higher cutoff or HSE06 moved the value at 300 K by under 2%. Twice the atoms moved Al₂O₃'s by 2%, and SiO₂'s by −1 ± 8%. VASP's force constants, with our own sum, agreed within 3% in two cells.", "at_300_k_w_per_m_k": 1.0, "its_standard_error_over_the_cells": 0.01, "by_cell_at_300_k_w_per_m_k": {"1": 0.96, "2": 0.975, "3": 1.01, "4": 0.992, "5": 1.04, "6": 1.04}, "thermal_diffusivity_at_300_k_mm2_per_s": 0.403, "by_temperature_w_per_m_k": {"100 K": 0.466, "150 K": 0.669, "200 K": 0.819, "250 K": 0.926, "300 K": 1.0, "400 K": 1.1, "500 K": 1.15, "600 K": 1.18}}, "minimum_thermal_conductivity": {"method": "Cahill and Pohl's formula, for comparison, with the speeds of sound from Voigt's averages of VASP's r²SCAN+rVV10 elastic constants. For those a learned potential proposed how the ions follow a strain.", "known_error": "For about 75 oxides and nitrides, the value at 300 K was a median 1.0 times the measured one, and 0.7 to 1.6 for eight in ten. Such cells' Young's moduli average about a fifth under the measured ones, so the speeds are probably a tenth low.", "longitudinal_and_transverse_speeds_km_per_s": [5.9, 3.08], "at_300_k_w_per_m_k": 1.1, "at_high_temperature_w_per_m_k": 1.3}, "thermodynamics": {"method": "Our harmonic sums over the same r²SCAN+rVV10 modes of our DFT code, at constant volume.", "known_error": "They weren't checked against measurements. They leave out anharmonicity, expansion, the glass transition and the configurational entropy.", "heat_capacity_j_per_g_k": {"100 K": 0.169, "150 K": 0.268, "200 K": 0.347, "250 K": 0.406, "300 K": 0.45, "400 K": 0.505, "500 K": 0.537, "600 K": 0.557}, "vibrational_entropy_at_300_k_j_per_k_and_mole_of_atoms": 18.1, "zero_point_energy_mev_per_atom": 71.7}, "vibrations": {"method": "Our sums over the same harmonic r²SCAN+rVV10 modes and Allen–Feldman diffusivities of our DFT code, with the cells pooled. A participation ratio is 1 where all atoms share a mode's energy equally.", "known_error": "They weren't checked against measurements. In four cells of various glasses, VASP's wavenumbers agreed within about 5 cm⁻¹ (root mean square). So small a cell describes the lowest band poorly, and overstates a localised mode's participation ratio.", "columns": ["per cent of the modes", "their mean diffusivity in mm²/s", "per cent of the conductivity at 300 K", "their mean participation ratio at Γ", "per cent of the infrared intensity at Γ, by the Born charges of every cell"], "by_wavenumber_per_cm": {"0 to 50": [1.1, 1.252, 4.5, 0.2, 0.1], "50 to 100": [5.1, 0.645, 10.9, 0.26, 0.7], "100 to 150": [8.2, 0.506, 13.4, 0.3, 1.5], "150 to 200": [8.7, 0.462, 12.7, 0.37, 3.1], "200 to 250": [8.7, 0.42, 11.2, 0.42, 5.8], "250 to 300": [8.5, 0.376, 9.3, 0.43, 8.7], "300 to 350": [8.1, 0.346, 7.7, 0.45, 12.7], "350 to 400": [7.6, 0.331, 6.4, 0.43, 13.1], "400 to 450": [7.6, 0.322, 5.9, 0.41, 12.2], "450 to 500": [7.0, 0.301, 4.7, 0.36, 9.5], "500 to 550": [6.5, 0.291, 3.9, 0.33, 10.0], "550 to 600": [5.2, 0.282, 2.7, 0.31, 6.9], "600 to 650": [4.1, 0.291, 2.0, 0.28, 4.0], "650 to 700": [3.6, 0.322, 1.7, 0.28, 3.4], "700 to 750": [3.6, 0.327, 1.6, 0.28, 3.0], "750 to 800": [2.9, 0.252, 0.9, 0.19, 2.1], "800 to 850": [2.2, 0.208, 0.5, 0.12, 1.8], "850 to 900": [0.9, 0.167, 0.1, 0.09, 0.7], "900 to 950": [0.5, 0.07, 0.0, 0.04, 0.6], "950 to 1000": [0.1, 0.073, 0.0, 0.02, 0.2]}}, "dielectric_response": {"method": "Perturbation theory in r²SCAN+rVV10 by our DFT code, on a shifted 2×2×2 mesh, with the ions' part from the harmonic modes at Γ. One soft mode can dominate that part in a cell, so these are medians over every cell.", "known_error": "These weren't themselves checked against measurements. In 356 oxide cells both constants were a median 2% above those of a method in VASP, whose static constant erred by about 25% against measured oxides. That one was 1.6 to 1.8 times too high for five of nine films with much La or Zr, and only 0.4 to 0.6 of the four highest measured constants, those of Nb₂O₅, SrTa₂O₆, LaLuO₃ and a bismuth borate.", "electronic_dielectric_constant": 4.42, "static_dielectric_constant": 20.9, "mean_born_charges_e": {"Al": 3.12, "O": -2.47, "Ta": 5.86, "Zr": 5.11}}, "run_times": ["r²SCAN+rVV10 relaxation, perturbation theory with a field and Allen–Feldman sums in our DFT code, 6 runs (96 to 104 atoms): 465 to 715 s each on 16 vCPUs (AMD EPYC)."]}